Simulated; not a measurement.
{"capacitor": "A film of wurtzite Al₀.₆₇Sc₀.₃₃N (0001), 8 cation planes thick, at the polar bulk's lattice, between Ti-ended TiN(111) electrodes, with 1/3 O added for each outermost cation at the top face", "model": "It's a periodic stack at 0 K, which starts as one domain with abrupt, coherent interfaces, though the search may move their outermost anions. One slab of the electrode joins the film's top to the next image's bottom, which shorts the capacitor. The cell's area is 27.6 Å², each plane has 3 of the film's cations, and the electrodes are strained onto it. The alloy is one ordered arrangement, with the same composition in every layer, and its rarer cations in zigzag chains of neighbours across the film, so its gap can differ from a random alloy's. Unless a change is named, the film starts stoichiometric, in whole bilayers. Polarisation is counted from the flat, layered form's, so it points to the metal-polar face.", "method": "Plane-wave PAW DFT in VASP 6.6.1 at 520 eV, with 6 irreducible k-points, Gaussian smearing of 0.15 eV and no spin. For each face the learned potential PET-MAD proposed structures, from a basin-hopping search of the registry and the outermost atoms' places, at one orientation of the electrode. Where it found several low ones, they were ranked by three DFT steps each, in a film of 6 cation planes whose middle was held as in the bulk. The whole stack's atoms and its third cell vector were then relaxed in r²SCAN+rVV10, with PET-MAD proposing the steps. Every other method is a single point on that structure. A barrier is the distance from the Fermi level to the film's band edge, extrapolated to its outermost cations along the straight line of the electrostatic potential at its middle's atoms, whose slope is the field. In a polar (001) fluorite that line is fitted with a tail from each face, which falls to 31% a plane, so its field is the one that the middle would have without the faces' distortions. r²SCAN+rVV10's edges are those of a crystal that repeats the film's middle, on a Γ-centred mesh and without spin–orbit coupling. Each other method's edges are those, moved by its difference from r²SCAN+rVV10 in the bulk. r²SCAN+rVV10, PBEsol, LDA and RPBE, whose gaps are too small, are each self-consistent in the whole stack, as is TASK, whose gap is wider. The values with HSE06's edges keep r²SCAN+rVV10's potential and Fermi level in the stack. The polarisation is the Berry phase of the crystal that repeats the middle, and the displacement field adds the electrons' response to the film's field, by PBEsol's optical permittivity. A layer's offset is null where it lacks a fifth or more of the bulk's anions. A contact is a pair within 1.2 times the sum of its covalent radii, and isn't a bond where anions lie between two metals.", "known_errors": "These ideal interfaces miss our marks against measured ones, which are rough, oxidised and full of defects. Our 52 barriers with HSE06's edges are a mean of 0.6 eV (28%) off, counting three that we couldn't calculate as wholly wrong, and their changes between electrodes 0.47 eV (94%), with 71% of signs right. In GaN the Fermi level always came out too near the valence band, by up to 1.2 eV. In our own tests, HSE06 in the whole stack differed from its edges alone by a mean of 0.15 eV, and by up to 0.7 (25%). An electrode twice as thick moved two stacks' barriers by up to 0.07 eV (3%), and Quantum ESPRESSO matched VASP's PBEsol barriers to a mean of 0.01 eV (under 1%). The barriers' changes on switching also miss our mark. Eight are a mean of 0.7 eV (130%) from measured ones, which is worse than guessing no change. SrRuO₃'s screening length on BaTiO₃ is 2.1 and 3.4 times two measured ones. An electrode twice as thick moved two stacks' changes by 0.05 eV (14 and 10%). The four built-in voltages that we checked against measurements were a mean of 1.3 V (about 190%) off, and two had the wrong sign. These energies have no measured values to be checked against. Faces of nearly the same energy can have very different barriers, and the search can miss a lower one. Between HfO₂, Hf₀.₅Zr₀.₅O₂ and ZrO₂ on one electrode, beyond the usual shift between those films, 30% of the barriers differed by over 0.25 eV (14% of their mean), and the worst by 2.5 eV, which can reverse the change on switching. So such a difference may come from the face that was found, and not from the film or electrode.", "numerical_checks": {"polarised_upwards": "The relaxation took 5 DFT points, and left a largest force of 0.016 eV/Å. A single point with spin kept some moments, but changed the energy by under 0.005 eV a cell, which is too little to tell whether the stack is magnetic. A finer k-mesh moves PBEsol's barriers by up to 0.009 eV (0.3% of its gap), and the voltage across the film from 0.809 to 0.820 V (by 1%).", "polarised_downwards": "The relaxation took 5 DFT points, and left a largest force of 0.021 eV/Å. A single point with spin ended with moments of up to 0.14 µB, on Sc, and an energy 0.086 eV a cell lower. A finer k-mesh moves PBEsol's barriers by up to 0.015 eV (0.5% of its gap), and the voltage across the film from -1.853 to -1.868 V (by 1%). Spin moves r²SCAN+rVV10's barriers by up to 0.107 eV (3.3% of its gap), and the voltage across the film from -2.020 to -1.915 V (by 5%)."}, "doubts": ["The electrode is strained by up to 5.6%.", "Some of these results are doubtful; see the notes after them."], "the_film's_bulk": {"lattice": "stress-free", "atoms_in_its_cell": 12, "that_cell's_r²SCAN+rVV10_edges_A": [5.636, 5.657, 4.96], "angles_deg": [90.0, 90.0, 119.9], "gaps_eV": {"r²SCAN+rVV10": 3.28, "PBEsol": 2.8, "LDA": 2.75, "RPBE": 2.94, "TASK": 3.93, "HSE06": 4.2}, "the_polar_phase's_r²SCAN+rVV10_polarisation_across_the_film_uC_per_cm2": 106.3, "its_PBEsol_optical_permittivity": 5.7}, "the_electrodes": {"crystal": "rock-salt TiN", "face": "Ti-ended TiN(111)", "r²SCAN+rVV10_bulk_a_b_c_A": [4.222, 4.222, 4.222], "principal_strains_to_fit_the_film_percent": [-5.1, -5.6], "atomic_planes": 7, "atoms_in_its_first_plane": {"Ti": 4}}, "on_switching": {"about": "Each polarity has its own lowest interfaces, so these include any change in their bonding or registry, which a real electrode may not follow. The effective screening length is ε₀ times the barrier's change over the displacement field's, and is negative where that bonding outweighs the imperfect screening.", "the_bottom_electrode": {"electron_barrier_with_the_polarisation_pointing_away_less_towards_it_eV": {"r²SCAN+rVV10": -1.15, "PBEsol": -1.07, "LDA": -1.04, "RPBE": -1.1, "TASK": -1.22, "the_methods_agree_in_sign": "yes", "PBEsol_on_a_finer_k-mesh": -1.08, "r²SCAN+rVV10_with_spin": -1.15}, "r²SCAN+rVV10_effective_screening_length_A": -0.043}, "the_top_electrode": {"electron_barrier_with_the_polarisation_pointing_away_less_towards_it_eV": {"r²SCAN+rVV10": -1.8, "PBEsol": -1.59, "LDA": -1.57, "RPBE": -1.65, "TASK": -2.01, "the_methods_agree_in_sign": "yes", "PBEsol_on_a_finer_k-mesh": -1.61, "r²SCAN+rVV10_with_spin": -1.69}, "r²SCAN+rVV10_effective_screening_length_A": -0.067}, "built-in_voltage_as_the_top's_electron_barrier_less_the_bottom's_interpolated_to_no_displacement_field_V": {"r²SCAN+rVV10": -0.49, "PBEsol": -0.47, "LDA": -0.48, "RPBE": -0.48, "TASK": -0.54, "the_methods_agree_in_sign": "yes"}, "mean_of_the_two_electron_barriers_upwards_less_downwards_eV": {"r²SCAN+rVV10": 0.33, "PBEsol": 0.26, "LDA": 0.26, "RPBE": 0.28, "TASK": 0.39, "the_methods_agree_in_sign": "yes"}, "energy_polarised_upwards_less_downwards_J_per_m2": {"r²SCAN+rVV10": -0.52, "PBEsol": -0.42, "LDA": -0.39, "RPBE": -0.65, "the_methods_agree_in_sign": "yes", "PBEsol_on_a_finer_k-mesh": -0.42, "r²SCAN+rVV10_with_spin": -0.47}, "r²SCAN+rVV10_voltage_on_the_top_electrode_that_would_make_both_equally_stable_to_first_order_V": 0.22}, "what_the_change_does": {"about": "These are against the same capacitor with no change. The changed face was searched afresh, so they include any change in its reconstruction or registry, which can outweigh a small change's own effect. The O comes from O₂ at 0 K, with no zero-point energy or correction of the molecule's binding.", "without_the_change": "It stays polar, with 106% of the bulk's polarisation across its middle.", "polarised_upwards": {"outcome": "It stays polar, with 104% of the bulk's polarisation across its middle.", "shift_of_the_top's_electron_barrier_eV": {"the_methods_agree_in_sign": "yes"}, "energy_of_the_change_eV_for_each_atom_added": {"r²SCAN+rVV10": -5.32, "PBEsol": -4.86, "LDA": -5.39, "RPBE": -4.37, "the_methods_agree_in_sign": "yes", "PBEsol_on_a_finer_k-mesh": -4.87}}, "polarised_downwards": {"outcome": "It stays polar, with 110% of the bulk's polarisation across its middle.", "shift_of_the_top's_electron_barrier_eV": {"r²SCAN+rVV10": -0.96, "PBEsol": -0.86, "LDA": -0.86, "RPBE": -0.88, "TASK": -1.08, "the_methods_agree_in_sign": "yes"}, "energy_of_the_change_eV_for_each_atom_added": {"r²SCAN+rVV10": -4.42, "PBEsol": -4.14, "LDA": -4.72, "RPBE": -3.25, "the_methods_agree_in_sign": "yes", "PBEsol_on_a_finer_k-mesh": -4.15, "r²SCAN+rVV10_with_spin": -4.51}}}, "polarised_upwards": {"outcome": "It stays polar, with 104% of the bulk's polarisation across its middle.", "between_the_outermost_cation_planes_A": 17.43, "barriers_at_the_bottom_and_top_eV": {"HSE06's edges on r²SCAN+rVV10's line-up": {"for_electrons": [1.0, 1.92], "for_holes": [3.28, 2.35]}, "r²SCAN+rVV10": {"for_electrons": [0.66, 1.58], "for_holes": [2.7, 1.78]}, "PBEsol": {"for_electrons": [0.49, 1.3], "for_holes": [2.38, 1.58]}, "LDA": {"for_electrons": [0.46, 1.24], "for_holes": [2.36, 1.58]}, "RPBE": {"for_electrons": [0.57, 1.41], "for_holes": [2.45, 1.6]}, "TASK": {"for_electrons": [0.9, 1.92], "for_holes": [3.1, 2.09]}, "PBEsol_on_a_finer_k-mesh": {"for_electrons": [0.48, 1.3], "for_holes": [2.39, 1.57]}}, "upward_field_in_the_film_MV_per_cm": {"r²SCAN+rVV10": 5.3, "PBEsol": 4.6, "LDA": 4.5, "RPBE": 4.8, "TASK": 5.8}, "r²SCAN+rVV10_in_the_middle": {"upward_polarisation_of_its_structure_at_no_field_uC_per_cm2": 111.0, "upward_displacement_field_uC_per_cm2": 113.7, "strain_across_the_film_percent": 0.7}, "r²SCAN+rVV10_cation_planes_from_the_bottom": {"height_A": [0.0, 2.47, 4.95, 7.45, 9.95, 12.44, 14.92, 17.43], "cations'_offset_above_their_layer's_anions_A": [0.63, 0.52, 0.53, 0.54, 0.53, 0.53, 0.52, 0.56], "that_offset_in_the_bulk_A": [0.5, 0.5, 0.5, 0.5, 0.5, 0.5, 0.5, 0.5], "states_at_the_Fermi_level_per_eV_and_cation": [0.06, 0.0072, 0.00078, 0.0001, 0.00013, 0.00078, 0.0059, 0.064], "cations'_mean_Bader_charge_e": [2.14, 2.23, 2.23, 2.22, 2.22, 2.22, 2.23, 2.01]}, "r²SCAN+rVV10_interfaces": {"bottom": {"outermost_cations_to_the_electrode's_first_plane_A": 2.46, "that_plane's_buckling_A": 0.08, "outermost_non-metals'_heights_beyond_those_cations_A": {"N": [0.2, 0.83, 0.86]}, "contacts_from_the_film_to_the_electrode": [{"pair": "N–Ti", "per_nm2": 25.3, "shortest_and_mean_A": [2.22, 2.3]}, {"pair": "Al–Ti", "per_nm2": 14.5, "shortest_and_mean_A": [2.63, 2.87]}, {"pair": "Sc–Ti", "per_nm2": 14.5, "shortest_and_mean_A": [2.69, 3.18]}], "Bader_charge_of_the_electrode's_nearer_half_e_per_nm2": 5.91, "outermost_non-metals'_mean_Bader_charges_e": {"N": -2.18}, "search": "Of 192 structures relaxed on PET-MAD, no other was distinct and low enough to try in DFT."}, "top": {"outermost_cations_to_the_electrode's_first_plane_A": 2.91, "that_plane's_buckling_A": 0.24, "outermost_non-metals'_heights_beyond_those_cations_A": {"N": [-0.57, -0.57, -0.53], "O": [1.69]}, "contacts_from_the_film_to_the_electrode": [{"pair": "O–Ti", "per_nm2": 10.9, "shortest_and_mean_A": [2.01, 2.02]}, {"pair": "Sc–Ti", "per_nm2": 10.9, "shortest_and_mean_A": [3.01, 3.64]}, {"pair": "Al–Ti", "per_nm2": 10.9, "shortest_and_mean_A": [3.22, 3.22]}], "Bader_charge_of_the_electrode's_nearer_half_e_per_nm2": 2.61, "outermost_non-metals'_mean_Bader_charges_e": {"N": -2.23, "O": -1.5}, "search": "PET-MAD relaxed 192 structures, and DFT tried 4. In J/m² over the chosen one they had 0.00, 0.04, 0.10, 0.29 in r²SCAN+rVV10, roughly, and 0.00, 0.07, 0.21, 0.27 on PET-MAD."}}, "r²SCAN+rVV10_structure": {"formula": "N36Sc8Al16O1Ti16", "cell_A": [[5.636, 0.0, 0.0], [-2.818, 4.905, 0.0], [-2.668, 0.019, 30.271]], "atoms_x_y_z_A": "Ti 1.74 3.25 -4.91; Ti 0.34 0.80 -4.90; Ti -1.07 3.27 -4.90; Ti 3.14 0.79 -4.90; N 4.55 1.62 -3.69; N 3.15 4.11 -3.67; N 0.32 4.07 -3.65; N 1.76 1.62 -3.64; Ti 1.73 4.90 -2.48; Ti 0.32 2.42 -2.48; Ti 3.16 2.51 -2.47; Ti -1.07 4.89 -2.41; N 1.72 3.11 -0.86; N 4.54 1.78 -0.83; N -0.85 4.90 -0.20; Al 2.79 1.66 -0.01; Al -0.03 3.23 0.00; Sc 2.72 4.90 0.01; N 0.14 3.07 1.84; N 2.96 1.84 1.84; N 5.49 0.00 2.16; Sc 1.98 0.00 2.33; Al -0.93 1.69 2.53; Al 1.88 3.21 2.53; N -1.02 1.80 4.39; N 1.80 3.10 4.39; N 2.07 0.00 4.50; Sc 5.61 0.00 4.85; Al 0.03 3.24 5.00; Al 2.85 1.67 5.00; N 0.10 3.13 6.87; N 2.91 1.77 6.87; N 2.69 4.90 7.01; Sc -0.87 4.90 7.42; Al -0.93 1.67 7.46; Al 1.88 3.23 7.47; N -1.01 1.77 9.34; N 1.81 3.13 9.35; N -0.79 4.90 9.56; Sc 5.58 0.00 9.92; Al 0.03 3.21 9.96; Al 2.85 1.69 9.96; N 0.11 3.11 11.84; N 2.94 1.79 11.84; N 2.69 4.90 12.07; Sc -0.84 4.90 12.36; Al 1.88 3.21 12.47; Al -0.94 1.69 12.49; N 1.80 3.10 14.34; N -1.02 1.80 14.37; N -0.75 4.90 14.48; Sc 2.79 4.89 14.80; Al 0.04 3.24 14.97; Al 2.83 1.67 14.97; N 0.09 3.14 16.86; N 2.89 1.77 16.86; N 2.68 4.89 16.90; Al -0.93 1.64 17.30; Al 1.89 3.26 17.49; Sc -0.92 4.90 17.50; O -0.92 1.66 19.12; Ti 1.91 4.89 20.27; Ti 3.29 2.45 20.28; Ti 0.50 2.46 20.29; Ti 1.90 0.01 20.50; N 1.90 3.28 21.54; N 0.47 0.83 21.55; N -0.93 3.26 21.55; N 3.32 0.83 21.55; Ti -0.92 1.64 22.78; Ti -2.35 4.09 22.79; Ti 1.90 1.66 22.80; Ti 0.50 4.09 22.80; N 3.30 2.46 24.08; N 4.71 0.01 24.08; N 1.89 0.00 24.09; N 0.48 2.46 24.09"}}, "polarised_downwards": {"outcome": "It stays polar, with 110% of the bulk's polarisation across its middle.", "between_the_outermost_cation_planes_A": 17.5, "barriers_at_the_bottom_and_top_eV": {"HSE06's edges on r²SCAN+rVV10's line-up": {"for_electrons": [2.14, 0.12], "for_holes": [2.22, 4.24]}, "r²SCAN+rVV10": {"for_electrons": [1.8, -0.22], "for_holes": [1.64, 3.66]}, "PBEsol": {"for_electrons": [1.56, -0.3], "for_holes": [1.4, 3.25]}, "LDA": {"for_electrons": [1.51, -0.33], "for_holes": [1.4, 3.24]}, "RPBE": {"for_electrons": [1.67, -0.24], "for_holes": [1.44, 3.34]}, "TASK": {"for_electrons": [2.12, -0.09], "for_holes": [1.97, 4.18]}, "PBEsol_on_a_finer_k-mesh": {"for_electrons": [1.56, -0.31], "for_holes": [1.4, 3.27]}, "r²SCAN+rVV10_with_spin": {"for_electrons": [1.81, -0.11], "for_holes": [1.64, 3.56]}}, "upward_field_in_the_film_MV_per_cm": {"r²SCAN+rVV10": -11.5, "PBEsol": -10.6, "LDA": -10.5, "RPBE": -10.9, "TASK": -12.6}, "r²SCAN+rVV10_in_the_middle": {"upward_polarisation_of_its_structure_at_no_field_uC_per_cm2": -116.7, "upward_displacement_field_uC_per_cm2": -122.6, "strain_across_the_film_percent": 1.4}, "r²SCAN+rVV10_cation_planes_from_the_bottom": {"height_A": [0.0, 2.53, 5.03, 7.53, 10.05, 12.57, 15.05, 17.5], "cations'_offset_above_their_layer's_anions_A": [-0.59, -0.55, -0.56, -0.57, -0.57, -0.55, -0.58, -1.01], "that_offset_in_the_bulk_A": [-0.5, -0.5, -0.5, -0.5, -0.5, -0.5, -0.5, -0.5], "states_at_the_Fermi_level_per_eV_and_cation": [0.027, 0.0078, 0.0012, 0.00026, 0.00045, 0.0078, 0.089, 0.19], "cations'_mean_Bader_charge_e": [1.73, 2.22, 2.22, 2.22, 2.22, 2.23, 2.2, 2.12]}, "r²SCAN+rVV10_interfaces": {"bottom": {"outermost_cations_to_the_electrode's_first_plane_A": 2.62, "that_plane's_buckling_A": 0.2, "outermost_non-metals'_heights_beyond_those_cations_A": {"N": [-0.61, -0.61, -0.54]}, "contacts_from_the_film_to_the_electrode": [{"pair": "Sc–Ti", "per_nm2": 25.3, "shortest_and_mean_A": [2.77, 3.69]}, {"pair": "Al–Ti", "per_nm2": 21.7, "shortest_and_mean_A": [3.02, 3.04]}], "Bader_charge_of_the_electrode's_nearer_half_e_per_nm2": -0.23, "outermost_non-metals'_mean_Bader_charges_e": {"N": -2.23}, "search": "PET-MAD relaxed 192 structures, and DFT tried 4. In J/m² over the chosen one they had 0.00, 0.58, 0.59, 0.72 in r²SCAN+rVV10, roughly, and 0.00, 0.15, 0.19, 0.21 on PET-MAD."}, "top": {"outermost_cations_to_the_electrode's_first_plane_A": 2.41, "that_plane's_buckling_A": 0.08, "outermost_non-metals'_heights_beyond_those_cations_A": {"N": [0.93, 1.03, 1.09], "O": [0.98]}, "contacts_from_the_film_to_the_electrode": [{"pair": "N–Ti", "per_nm2": 32.6, "shortest_and_mean_A": [2.06, 2.15]}, {"pair": "O–Ti", "per_nm2": 10.9, "shortest_and_mean_A": [2.14, 2.18]}, {"pair": "Al–Ti", "per_nm2": 21.7, "shortest_and_mean_A": [2.77, 2.83]}, {"pair": "Sc–Ti", "per_nm2": 10.9, "shortest_and_mean_A": [3.08, 3.1]}], "the_film_is_reconstructed_here": "Its outermost cations lie up to 1.3 Å from the bulk's sites.", "this_face_has_reacted": "The electrode took 2 of the film's N in each cell, against 3 of its cations in a plane.", "Bader_charge_of_the_electrode's_nearer_half_e_per_nm2": 11.1, "outermost_non-metals'_mean_Bader_charges_e": {"N": -2.03, "O": -1.51}, "search": "PET-MAD relaxed 192 structures, and DFT tried 4. In J/m² over the chosen one they had 0.11, 0.00, 0.10, 0.16 in r²SCAN+rVV10, roughly, and -0.03, 0.00, 0.07, 0.10 on PET-MAD."}}, "r²SCAN+rVV10_structure": {"formula": "N36Sc8Al16O1Ti16", "cell_A": [[5.636, 0.0, 0.0], [-2.818, 4.905, 0.0], [-2.454, -1.522, 30.024]], "atoms_x_y_z_A": "N 0.90 4.87 -6.36; N -0.51 2.42 -6.36; N 2.31 2.42 -6.35; N -1.92 4.87 -6.35; Ti 2.30 0.79 -5.06; Ti 0.90 3.23 -5.06; Ti 5.13 0.79 -5.06; Ti 3.71 3.24 -5.05; N -0.54 4.06 -3.81; N 3.72 1.63 -3.81; N 2.31 4.05 -3.81; N 0.90 1.60 -3.80; Ti 0.89 4.88 -2.75; Ti -0.49 2.44 -2.59; Ti 2.31 2.41 -2.59; Ti -1.95 4.88 -2.55; Al 3.77 3.23 -0.01; Al 0.95 1.62 -0.01; Sc 0.92 4.88 0.02; N -2.62 4.88 0.54; N 2.73 1.78 0.61; N -0.08 3.08 0.61; Al 2.80 1.66 2.49; Al -0.02 3.20 2.49; Sc -2.75 4.88 2.61; N 0.78 4.88 2.95; N 3.85 3.08 3.15; N 1.04 1.77 3.15; Al 3.77 3.19 5.01; Al 0.95 1.67 5.01; Sc 0.86 4.88 5.07; N -2.68 4.88 5.44; N 2.72 1.76 5.66; N -0.09 3.10 5.66; Al 2.80 1.66 7.53; Al -0.01 3.20 7.53; Sc -2.75 4.89 7.55; N 0.80 4.89 7.97; N 3.84 3.12 8.16; N 1.02 1.75 8.17; Al 3.77 3.22 10.03; Al 0.95 1.65 10.04; Sc 0.90 4.89 10.08; N -2.67 4.88 10.54; N 2.74 1.75 10.65; N -0.08 3.12 10.66; Al 2.81 1.64 12.51; Al -0.02 3.22 12.51; Sc -2.76 4.88 12.68; N 0.76 4.88 13.06; N 1.04 1.81 13.14; N 3.86 3.05 13.17; Al 0.91 1.71 14.97; Al 3.73 3.16 15.02; Sc 0.91 4.89 15.17; N -2.65 4.90 15.31; N -0.15 3.09 15.79; N 2.62 1.76 15.80; Sc 1.29 0.04 17.27; Al 2.74 2.44 17.58; Al -0.17 2.62 17.63; N 1.25 1.75 18.42; O 2.67 4.06 18.48; N 4.12 1.72 18.52; N -0.16 4.18 18.58; Ti 2.69 0.88 19.88; Ti -0.16 0.89 19.89; Ti 1.25 3.37 19.92; Ti -1.55 3.35 19.95; N 2.67 4.18 21.15; N 1.26 1.71 21.16; N 4.09 1.70 21.17; N -0.14 4.17 21.19; Ti 1.26 0.09 22.38; Ti 2.67 2.54 22.38; Ti -0.14 2.53 22.40; Ti 4.09 0.08 22.40"}}, "notes_on_the_results": {"doubts": ["With the film polarised downwards, the top face reacted in the search and isn't abrupt, as the electrode took 2 of the film's N in each cell, against 3 of its cations in a plane.", "With the film polarised downwards, spin moves r²SCAN+rVV10's barriers by up to 0.107 eV (3.3% of its gap), and the voltage across the film from -2.020 to -1.915 V (by 5%).", "With the film polarised downwards, in r²SCAN+rVV10 a band edge at a face is past the Fermi level, so carriers have spilled into the film. "]}, "run_times": ["r²SCAN+rVV10 relaxation of the film's bulk crystal in VASP (12 atoms): 1,844 s on 32 vCPUs (AMD EPYC).", "r²SCAN+rVV10, PBEsol, LDA, RPBE, TASK band edges of the film's bulk crystal in VASP (12 atoms): 82 s on 32 vCPUs (Intel Xeon).", "HSE06 band edges of the film's bulk crystal in VASP (12 atoms): 927 s on 32 vCPUs (AMD EPYC).", "r²SCAN+rVV10 Berry phases and PBEsol optical permittivity of the film's bulk crystal in VASP (12 atoms): 672 s on 32 vCPUs (AMD EPYC).", "r²SCAN+rVV10 relaxation of an electrode's bulk crystal in VASP (8 atoms): 752 s on 16 vCPUs (AMD EPYC).", "r²SCAN+rVV10 relaxation and single points of a molecule in VASP (2 atoms): 313 s on 16 vCPUs (AMD EPYC).", "search for an interface's structure with the learned potential PET-MAD, 4 runs (52 to 53 atoms): 140 to 236 s each on 32 vCPUs (Intel Xeon).", "first relaxation of a capacitor with the learned potential PET-MAD, 15 runs (64 to 77 atoms): 11 to 32 s each on 8 vCPUs (AMD EPYC, Intel Xeon).", "r²SCAN+rVV10 relaxation of a capacitor in VASP, with steps from PET-MAD, 15 runs (64 to 77 atoms): 757 to 1,979 s each on 32 vCPUs (AMD EPYC, Intel Xeon).", "r²SCAN+rVV10 single point of a capacitor in VASP, with Bader charges by critic2, 3 runs (76 to 77 atoms): 393 to 543 s each on 32 vCPUs (AMD EPYC).", "PBEsol, LDA, RPBE single points of a capacitor in VASP, 3 runs (76 to 77 atoms): 489 to 769 s each on 32 vCPUs (AMD EPYC).", "PBEsol single point of a capacitor in VASP, 3 runs (76 to 77 atoms): 373 to 498 s each on 32 vCPUs (AMD EPYC).", "r²SCAN+rVV10 single point of a capacitor with spin in VASP, 3 runs (76 to 77 atoms): 1,182 to 1,480 s each on 32 vCPUs (AMD EPYC).", "TASK single point of a capacitor in VASP, 3 runs (76 to 77 atoms): 473 to 533 s each on 32 vCPUs (AMD EPYC, Intel Xeon).", "r²SCAN+rVV10 band edges and Berry phase of a crystal that repeats the film's middle in VASP, 3 runs (12 atoms): 79 to 105 s each on 32 vCPUs (AMD EPYC)."]}